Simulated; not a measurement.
{"formula": "NaLiB2N2H10", "space_group": "P-1", "property": "electric field gradients and quadrupole couplings", "method": {"name": "r²SCAN+rVV10", "program": "dft", "known_error": "In our tests on 74 crystals, 83 quadrupole couplings of various elements lay typically 10% from the measured ones, and within 25% four times in five, though small ones can be far off."}, "notes": ["The gradients are for atoms at rest. Vzz is the tensor's principal value of largest size. A coupling is the size of eQVzz/h, for the isotope's tabulated quadrupole moment Q (Stone, IAEA, INDC(NDS)-0833, 2021). A site's number counts its element's sites in the structure's order.", "Our tests had no ²H, and no ¹⁴N in a molecule. Where water or a CH₃, NH₃ or NH₄ group turns, a measured coupling is an average, and can be far smaller.", "The remaining notes are on the crystal's structure and ground state.", "The gap in r²SCAN+rVV10 is typically 20 to 30% too narrow, by our tests."], "caution": "The crystal's structure or ground state is in some doubt; see the notes after the results.", "values": {"sites": {"Na": {"Vzz_1e21_V_per_m2": 0.63, "asymmetry": 0.78, "isotope": "23Na", "quadrupole_coupling_size_MHz": 1.58, "highest_NQR_line_MHz": 0.865}, "Li": {"Vzz_1e21_V_per_m2": -0.21, "asymmetry": 0.41, "isotope": "7Li", "quadrupole_coupling_size_MHz": 0.207, "highest_NQR_line_MHz": 0.106}, "B1": {"Vzz_1e21_V_per_m2": 0.34, "asymmetry": 0.71, "Vzz_axis": "towards a neighbouring N", "isotope": "11B", "quadrupole_coupling_size_MHz": 0.332, "highest_NQR_line_MHz": 0.179}, "B2": {"Vzz_1e21_V_per_m2": 0.52, "asymmetry": 0.39, "Vzz_axis": "towards a neighbouring N", "isotope": "11B", "quadrupole_coupling_size_MHz": 0.506, "highest_NQR_line_MHz": 0.259}, "N1": {"Vzz_1e21_V_per_m2": -7.71, "asymmetry": 0.38, "isotope": "14N", "quadrupole_coupling_size_MHz": 3.81, "highest_NQR_line_MHz": 3.22}, "N2": {"Vzz_1e21_V_per_m2": -7.12, "asymmetry": 0.45, "isotope": "14N", "quadrupole_coupling_size_MHz": 3.52, "highest_NQR_line_MHz": 3.03}, "H1": {"Vzz_1e21_V_per_m2": 1.6, "asymmetry": 0.03, "isotope": "2H", "quadrupole_coupling_size_MHz": 0.11, "highest_NQR_line_MHz": 0.084}, "H2": {"Vzz_1e21_V_per_m2": 1.69, "asymmetry": 0.02, "isotope": "2H", "quadrupole_coupling_size_MHz": 0.117, "highest_NQR_line_MHz": 0.088}, "H3": {"Vzz_1e21_V_per_m2": 1.7, "asymmetry": 0.05, "isotope": "2H", "quadrupole_coupling_size_MHz": 0.118, "highest_NQR_line_MHz": 0.09}, "H4": {"Vzz_1e21_V_per_m2": 3.68, "asymmetry": 0.12, "isotope": "2H", "quadrupole_coupling_size_MHz": 0.255, "highest_NQR_line_MHz": 0.199}, "H5": {"Vzz_1e21_V_per_m2": 3.77, "asymmetry": 0.12, "isotope": "2H", "quadrupole_coupling_size_MHz": 0.261, "highest_NQR_line_MHz": 0.203}, "H6": {"Vzz_1e21_V_per_m2": 1.59, "asymmetry": 0.07, "isotope": "2H", "quadrupole_coupling_size_MHz": 0.11, "highest_NQR_line_MHz": 0.085}, "H7": {"Vzz_1e21_V_per_m2": 3.65, "asymmetry": 0.1, "isotope": "2H", "quadrupole_coupling_size_MHz": 0.252, "highest_NQR_line_MHz": 0.196}, "H8": {"Vzz_1e21_V_per_m2": 1.63, "asymmetry": 0.06, "isotope": "2H", "quadrupole_coupling_size_MHz": 0.113, "highest_NQR_line_MHz": 0.086}, "H9": {"Vzz_1e21_V_per_m2": 3.72, "asymmetry": 0.08, "isotope": "2H", "quadrupole_coupling_size_MHz": 0.257, "highest_NQR_line_MHz": 0.198}, "H10": {"Vzz_1e21_V_per_m2": 1.65, "asymmetry": 0.08, "isotope": "2H", "quadrupole_coupling_size_MHz": 0.114, "highest_NQR_line_MHz": 0.088}}}, "structure": {"cell": {"a": 4.867, "b": 6.816, "c": 8.739, "alpha": 102.79, "beta": 102.88, "gamma": 102.53}, "sites": [["Na", "2i", 0.1581, 0.2684, 0.4799], ["Li", "2i", 0.4766, 0.0569, 0.8651], ["B", "2i", -0.0078, 0.8708, 0.2567], ["B", "2i", 0.3962, 0.6748, 0.7019], ["N", "2i", 0.1539, 0.7517, 0.1522], ["N", "2i", 0.5412, 0.7744, 0.8893], ["H", "2i", 0.0342, 0.9703, 0.7851], ["H", "2i", 0.1388, 0.5748, 0.6758], ["H", "2i", 0.14, 0.927, 0.4003], ["H", "2i", 0.2113, 0.6392, 0.2013], ["H", "2i", 0.0228, 0.6725, 0.0373], ["H", "2i", 0.2566, 0.2317, 0.7511], ["H", "2i", 0.2371, 0.1824, 0.0899], ["H", "2i", 0.4017, 0.812, 0.6303], ["H", "2i", 0.5002, 0.3387, 0.0534], ["H", "2i", 0.5257, 0.554, 0.642]], "relaxed_in": "r²SCAN+rVV10", "starting_structure": "a measured one from the Crystallography Open Database"}, "ground_state": {"method": "r²SCAN+rVV10", "program": "dft", "energy_above_hull_meV_per_atom": 35, "magnetic_order": "none"}, "notes_on_the_results": {"notes": ["By Löwdin's projections, B1's p orbital along the axis of Vzz holds 0.72 electrons, and the two across it 0.93 each on average; B2's p orbital along the axis of Vzz holds 0.71 electrons, and the two across it 0.94 each on average. These counts move charge from anions to cations, so they compare only between sites with like neighbours, and to about 0.03 electron. In our tests such counts followed large changes of a gradient, but not always those of about 10%.", "The remaining notes are on the crystal's structure and ground state.", "Its volume ends 9% smaller than in the measured structure from which it began, which is beyond the usual error.", "Learned potentials relaxed some other structures of this formula and put them higher, and DFT didn't calculate them, so one may still be lower."]}, "run_times": {"this_property": ["r²SCAN+rVV10 single point with electric field gradients (32 atoms, 160 k-points): 10 s on 16 vCPUs (AMD EPYC).", "r²SCAN+rVV10 single point (32 atoms, 160 k-points): 15 s on 16 vCPUs (AMD EPYC).", "Together these used 6.7 vCPU-minutes."]}}